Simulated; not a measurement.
{"formula": "Ti3SnO7", "space_group": "P2_1/m", "property": "point defect", "of": {"defect": "O vacancy", "site": ["O", "2e", 0.3422, 0.25, 0.4505]}, "method": {"name": "r²SCAN supercell at one k-point, searched from several starting structures in PBEsol, corrected for its size, and set against HSE06's band edges", "program": "VASP 6.6.1, with our DFT code for the band edges and the permittivity, and pydefect 0.10.1 for the correction", "known_error": "Seven anion vacancies' levels were 0.6 eV from measured ones on average; formation energies were 0.5 eV off for Schottky and Frenkel pairs, nearly all in halides, and a like calculation of neutral oxygen vacancies was 0.8 eV off."}, "notes": ["In such a compound of Ti, HSE06's gap may be too wide as well as too narrow, and the levels' depths err with it. The edges' error also passes into the formation energies of charged states, and of those with a shallow or localised carrier.", "The remaining notes are on the crystal's structure and ground state.", "The gap in r²SCAN is typically 20 to 30% too narrow, by our tests."], "caution": "Some of these results are doubtful; see the notes after them.", "structure": {"cell": {"a": 6.561, "b": 3.779, "c": 10.748, "beta": 97.94}, "sites": [["Ti", "2e", 0.0485, 0.25, 0.3951], ["Ti", "2e", 0.1942, 0.25, 0.0649], ["Ti", "2e", 0.7497, 0.25, 0.156], ["Sn", "2e", 0.5007, 0.25, 0.6385], ["O", "2e", 0.0688, 0.25, 0.2169], ["O", "2e", 0.2397, 0.25, 0.8818], ["O", "2e", 0.3422, 0.25, 0.4505], ["O", "2e", 0.458, 0.25, 0.1235], ["O", "2e", 0.7484, 0.25, 0.3271], ["O", "2e", 0.8567, 0.25, 0.9806], ["O", "2e", 0.9684, 0.25, 0.5727]], "relaxed_in": "r²SCAN", "starting_structure": "a guess, made by putting other elements into another crystal's structure, and relaxing or resizing it with learned potentials"}, "values": {"host_band_gap_eV": 2.53, "stable_charges": [2, 0], "further_charges_may_be_stable": true, "transition_levels": [{"charges": "+2/0", "above_valence_band_eV": 1.97, "below_conduction_band_eV": 0.56}], "formation_energy_with_fermi_level_at_valence_band_top_eV": {"+2": -2.25, "+1": -0.17, "0": 1.67}, "formation_energy_with_fermi_level_in_mid_gap_eV": 0.27, "growth_for_these_energies": {"favours_the_defect": "most", "chemical_potentials_from_elements_at_0_K_eV": {"O": -2.8}, "in_equilibrium_with": ["the phases into which the crystal would decompose, in its place", "elemental Sn", "solid SnO₂ from the Materials Project"]}, "capture_of_a_carrier": {"charge_before": 0, "captures": "hole", "zero_phonon_line_eV": 1.84, "relaxation_energy_eV": 0.82, "mean_phonon_energy_meV": 36, "huang_rhys_factor": null, "classical_barrier_to_nonradiative_capture_eV": 0.32, "emission_peak_if_radiative_eV": 1.02, "emission_width_at_300_K_eV": 0.52}}, "ground_state": {"method": "r²SCAN", "program": "our DFT code", "energy_above_hull_meV_per_atom": 36, "magnetic_order": "none"}, "notes_on_the_results": {"notes": ["By its imaginary polar vibration the perfect crystal would distort at 0 K, and these numbers are for the undistorted form.", "Charges from +2 to 0 were calculated, in a supercell of 88 atoms whose images lie 10.0 Å apart. There, at one mean-value k-point, away from Γ, VASP relaxed nine defect structures with PBEsol, and then, with r²SCAN, the best at each charge that the defect held. A relaxation stops, often at its first step in the second functional, once it is predicted to gain under 4 meV more in the first or 8 meV in the second, and that gain is counted. One that runs out of steps may have up to 50 meV left. The size correction (after Kumagai and Oba) uses a static permittivity taken as 35 to over 200 by axis. In our DFT code's perturbation theory with r²SCAN a polar vibration is imaginary, at 79i cm⁻¹, so the crystal has no static permittivity of its own, and that vibration is taken as real and very soft. Of three sites it is on the one that is lowest at a charge of +2, by 0.80 and 2.05 eV in PBEsol. Its other charges were started only there, and on another site its levels may differ. Of the seven sites that O has, only three were calculated.", "Aligned by the mean electrostatic potential, HSE06's valence-band top lies 0.32 eV below r²SCAN's, and its conduction-band bottom 0.55 eV above r²SCAN's, whose gap is 1.65 eV with the supercell's settings. These values leave out spin–orbit coupling, which hardly changes the ground state's gap. Unless it is said below, a deep level stays put while those edges move, so its depth changes by that edge's shift.", "The level (+2/0) takes more than one electron at once (negative U), and there the charge +1 lies 0.12 eV higher.", "At a charge of +2, its nearest Ti (at first 1.94 Å away) moves about 0.3 Å outwards, and its nearest Sn (at first 2.14 Å away) moves about 0.45 Å outwards. At a charge of 0, its nearest Ti (at first 1.94 Å away) moves about 0.1 Å outwards, and its nearest Sn (at first 2.14 Å away) moves about 0.25 Å inwards.", "These energies put the crystal 36 meV per atom above its competing phases of other formulas, so it is taken as level with them, which narrows the chemical potentials' range or fixes them.", "At a charge of 0 the defect can capture a hole from the valence-band top, which frees 1.84 eV. The atoms then move, by 7.0 amu^½ Å in mass-weighted distance, and give 0.82 eV to phonons, so the emission peaks at 1.02 eV. Of that relaxation, 0.28 eV is the correction for the cell's size, mostly for the ions' polarisation beyond it. The motion and its forces are only those within the cell. By the forces that set off that motion, the phonons' mean energy is 36 meV, and so the Huang–Rhys factor is 23. That makes the band 0.41 eV wide at half its height in the cold, and 0.52 eV at 300 K. The two states' parabolas cross 0.32 eV up, which is the classical barrier to capture without light. Any error in HSE06's gap passes into these energies. This capture is at the level (+1/0), 1.84 eV above the valence-band top and 0.69 eV below the conduction-band bottom. That isn't among the levels above, since the state at a charge of +1 misses being stable by 0.12 eV where it comes nearest. In that state, with one unpaired electron and 42% of the atoms' spin on one Sn, its nearest Ti (at first 1.94 Å away) moves about 0.2 Å outwards, and its nearest Sn (at first 2.14 Å away) moves about 0.35 Å inwards. Stiff modes rule the phonons' mean energy, and far softer ones the atoms' motion, so that Huang–Rhys factor can't be trusted. In our tests in GaN, this method's emission peaks were 0.15 to 0.9 eV too low.", "No run was made at a negative charge, since the search stops where PBEsol shows no level of the defect's own for more electrons, so such a state isn't ruled out.", "O₂ is taken as no richer than at 1000 K and 1 bar, and all else is at 0 K. With the Fermi level less than 1.13 eV above the valence-band top its energy is below zero, so it would form until it had pushed the Fermi level back."]}, "run_times": {"this_property": ["Our DFT code, r²SCAN single point (22 atoms, 36 k-points): 12 s on 4 vCPUs (AMD EPYC).", "Our DFT code, HSE06 single point with band energies (22 atoms, 36 k-points, bands at 6 k-points): 2.9 min on 16 vCPUs (AMD EPYC).", "Our DFT code, r²SCAN single point with band energies (22 atoms, 80 k-points, bands at 4 k-points): 16 s on 4 vCPUs (AMD EPYC).", "Our DFT code, r²SCAN DFPT Γ-point phonons, permittivity and Born charges with their ground state (22 atoms, 60 k-points, further k-points of its own for the field's response): 73 s on 16 vCPUs (AMD EPYC).", "pydefect, finite-size charge corrections, 13 runs: 2 to 8 s each on 4 vCPUs, summing to 45 s.", "Its runs, timed or not, include those on the perfect crystal, and any on an element, but not those behind its hull of competing phases."]}}